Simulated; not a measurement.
{"formula": "Y3ScAg2", "space_group": "P4/mmm", "property": "a calculation that gave no result", "of": {"calculation": "magnetocrystalline anisotropy", "settings": {"functional": "r2SCAN", "self-consistent": false}}, "method": {"name": "magnetocrystalline anisotropy, for the crystal as relaxed in r²SCAN", "program": "dft"}, "notes": ["The remaining notes are on the crystal's structure and ground state.", "r²SCAN can give a metal moments that are too large, or that the real one lacks, and can choose the wrong order."], "structure": {"cell": {"a": 3.59, "c": 12.049}, "sites": [["Y", "1a", 0, 0, 0], ["Y", "2g", 0, 0, 0.3041], ["Sc", "1d", 0.5, 0.5, 0.5], ["Ag", "2h", 0.5, 0.5, 0.1554]], "relaxed_in": "r²SCAN", "starting_structure": "a calculated one from the Alexandria database"}, "ground_state": {"method": "r²SCAN", "program": "dft", "energy_above_hull_meV_per_atom": 35, "magnetic_order": "antiferromagnetic"}, "notes_on_the_results": {"notes": ["The anisotropy is not settled, since the spins' response to spin–orbit coupling could not be solved."]}, "run_times": {"this_calculation": ["r²SCAN single point with force-theorem magnetic anisotropy, stopped by an error (12 atoms, 162 k-points, spin-polarised): 51 s on 16 vCPUs (AMD EPYC)."]}}